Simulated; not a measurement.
{"formula": "Ag3SbF12", "space_group": "P-1", "property": "refractive index and optical absorption", "method": {"name": "r²SCAN by independent particles, moved to HSE06's gap, without excitons, local fields, phonons or spin–orbit coupling", "program": "dft", "known_error": "We have no test on magnets, and in our tests on 54 other crystals with direct gaps over 1.2 eV, it missed the refractive index measured below the gap by 3% on average."}, "notes": ["The onsets share the error of HSE06's gap. We have no test on such magnets, and in our tests on 44 magnetic insulators of 3d metals HSE06 missed the measured gap by 0.7 eV on average.", "Coordinates of k are in the reciprocal axes of the conventional cell.", "The remaining notes are on the crystal's structure and ground state.", "r²SCAN can choose the wrong magnetic order, or give one to a crystal that really has none."], "caution": "Some of these results are doubtful; see the notes after them.", "values": {"refractive_index_at_long_wavelengths": 2.23, "electronic_permittivity": 5.09, "refractive_index_at_589_nm": 2.32, "refractive_index_at_589_nm_by_polarisation": {"along c": 2.73, "at 37° from a": 1.97, "at 39° from b": 2.26}, "birefringence_at_long_wavelengths": 0.8, "birefringence_at_589_nm": 0.761, "abbe_number": null, "onset_of_direct_absorption_at_1_per_μm_eV": 1.8, "onset_above_band_gap_eV": 0.22, "onset_of_direct_absorption_at_10_per_μm_eV": 1.82, "direct_absorption_at_589_nm_per_μm": 35, "efficiency_of_an_ideal_solar_cell_0.5_μm_thick_by_direct_absorption_percent": 23.0}, "structure": {"cell": {"a": 5.321, "b": 5.751, "c": 7.857, "alpha": 80.23, "beta": 84.71, "gamma": 87.17}, "sites": [["Ag", "1a", 0, 0, 0], ["Ag", "1b", 0, 0, 0.5], ["Ag", "1e", 0.5, 0.5, 0], ["Sb", "1h", 0.5, 0.5, 0.5], ["F", "2i", 0.1045, 0.0048, 0.7432], ["F", "2i", 0.186, 0.6654, 0.0718], ["F", "2i", 0.2332, 0.3583, 0.414], ["F", "2i", 0.336, 0.2019, 0.0571], ["F", "2i", 0.2991, 0.5129, 0.708], ["F", "2i", 0.3686, 0.8062, 0.4087]], "relaxed_in": "r²SCAN", "starting_structure": "a guess, made by putting other elements into another crystal's structure, and relaxing or resizing it with learned potentials"}, "ground_state": {"method": "r²SCAN", "program": "dft", "energy_above_hull_meV_per_atom": 2, "magnetic_order": "ferrimagnetic", "kind_of_order_is_decided_in_this_method": false}, "notes_on_the_results": {"notes": ["Every transition is moved up by 1.40 eV, which makes the least direct gap 1.80 eV, as in HSE06. The band gap in HSE06 is 1.58 eV, and without a phonon or the flip of a spin nothing is absorbed between the two.", "The transition across r²SCAN's least direct gap, at the zone-boundary point k = (0, 0, 0.5), is weak: its Kane energy 2|p|²/m is 0.75 eV, as a mean over polarisations. No transition at that point up to 3.0 eV higher has a mean Kane energy of 1 eV. But absorption is strong just above that gap, so the transition across the least direct gap doesn't describe the edge.", "Some polarisation reaches 1 per μm at 1.80 eV, and at 1.91 eV all of them do, a spread of 0.11 eV. The first polarisation lies at 3° from c and the last at 46° from a, 89° apart.", "Up to 9 eV, the mean ε₂, smoothed, has peaks of 12 at 2.0 eV, 6.0 at 3.0 eV and 1.3 at 6.8 eV.", "Light of 589 nm lies above the direct gap, so the index there is the real part of a complex one, which we haven't tested and which can change fast with the wavelength. The mean index doesn't rise from 656 nm to 486, where it is 3.74 and 1.87, so it has no Abbe number.", "The mean indices, the absorption, its onsets and the efficiency are from n and k averaged over the three principal polarisations, whose permittivities are the eigenvalues of the complex tensor. The electronic permittivity is the mean of those eigenvalues in the static limit, and so needn't be the mean index squared. At 589 nm the three polarisations have indices of 1.97, 2.25 and 2.74, and coefficients 4πk/λ of 21, 4.1 and 79 per μm. The onsets that are given for single polarisations are for linear ones, which needn't be these. Where the polarisations differ much, a real film or powder can be far from their mean, depending on its grains' size and orientation. Strong transitions at lower photon energies push at least one polarisation's ε₁ near or below zero there. Local fields and those transitions' lifetimes would move and weaken that resonance, so the values at this wavelength are only rough.", "Sunlight (AM1.5G) offers 26.4 mA/cm² above the band gap of 1.58 eV, of which a film 500 nm thick on a mirror, with no reflection at its front, absorbs 19.7 by direct transitions. With only the radiative loss of a perfect absorber with that gap, a film's efficiency would be 23.0%. That is as uncertain as the absorption near the edge.", "The shift exceeds the gap that it corrects, so the strength of the absorption near the edge is uncertain. Where that absorption is strong, the index is uncertain too, even at long wavelengths. In a magnet one shift for all transitions is crude, and those within an ion's own shell, which colour many such crystals, are missing. If p, d or f levels of Sb form a band edge, spin–orbit coupling mixes them, which can brighten a weak or forbidden transition, though not one that parity forbids, and can shrink the spread between polarisations.", "The remaining notes are on the crystal's structure and ground state.", "Its opposed Ag moments are equal, as in an antiferromagnet, and it counts as ferrimagnetic only because no symmetry relates their sites.", "Without a U, the gap in r²SCAN of a compound with moments on an open d shell can be several times too narrow."]}, "run_times": {"this_property": ["HSE06 single point with band energies (16 atoms, 32 k-points, bands at 5 k-points, spin-polarised): 58 s on 16 vCPUs (AMD EPYC).", "r²SCAN single point with independent-particle optics, 2 runs (16 atoms, 168 k-points, spin-polarised): 63 s (1 k-point for the optics, 19 empty bands) and 12 min (50 empty bands) on 16 vCPUs (AMD EPYC).", "Together these used 3.6 vCPU-hours."]}}